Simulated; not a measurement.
{"formula": "Ba4SrIn2", "space_group": "R-3m", "property": "electric field gradients and quadrupole couplings", "method": {"name": "r²SCAN", "program": "dft", "known_error": "In our tests on 74 crystals, none a known magnet or with a U, 83 quadrupole couplings lay typically 10% from the measured ones, but small ones can be far off, and in four salts with nearly degenerate d orbitals Fe's Mössbauer splittings were mostly 1.6 to 3 times too large."}, "notes": ["The gradients are for atoms at rest. Vzz is the tensor's principal value of largest size. A coupling is the size of eQVzz/h, for the isotope's tabulated quadrupole moment Q (Stone, IAEA, INDC(NDS)-0833, 2021). A site's number counts its element's sites in the structure's order.", "Spin–orbit coupling is left out, which can move the gradients at and beside In. In our tests it moved some heavy elements' by next to nothing, and Bi's in Bi₂Se₃ by over half.", "The gradients are those of the magnetic state, whose order, uneven filling of the orbitals or slight distortion can give a site a gradient or an asymmetry that the structure's symmetry forbids. Where it makes a site's atoms differ, the largest is given. An NQR line leaves out the hyperfine field of that order, which would split it."], "caution": "Some of these results are doubtful; see the notes after them.", "structure": {"cell": {"a": 6.079, "c": 29.639}, "sites": [["Ba", "6c", 0, 0, 0.1351], ["Ba", "6c", 0, 0, 0.3937], ["Sr", "3a", 0, 0, 0], ["In", "6c", 0, 0, 0.2627]], "relaxed_in": "r²SCAN", "starting_structure": "a calculated one from the Alexandria database"}, "values": {"sites": {"Ba1": {"Vzz_1e21_V_per_m2": -7.33, "asymmetry": 0.0, "isotope": "137Ba", "quadrupole_coupling_size_MHz": 41.8, "highest_NQR_line_MHz": 20.9}, "Ba2": {"Vzz_1e21_V_per_m2": 1.09, "asymmetry": 0.0, "isotope": "137Ba", "quadrupole_coupling_size_MHz": 6.25, "highest_NQR_line_MHz": 3.12}, "Sr": {"Vzz_1e21_V_per_m2": -0.42, "asymmetry": 0.0, "isotope": "87Sr", "quadrupole_coupling_size_MHz": 3.06, "highest_NQR_line_MHz": 0.51}, "In": {"Vzz_1e21_V_per_m2": -1.39, "asymmetry": 0.0, "Vzz_axis": "along c (towards a neighbouring Ba)", "isotope": "115In", "quadrupole_coupling_size_MHz": 26.0, "highest_NQR_line_MHz": 4.33}}}, "ground_state": {"method": "r²SCAN", "program": "dft", "energy_above_hull_meV_per_atom": 44, "magnetic_order": "ferromagnetic", "kind_of_order_is_decided_in_this_method": false}, "notes_on_the_results": {"notes": ["By Löwdin's projections, In's p orbital along the axis of Vzz holds 0.85 electrons, and the two across it 0.81 each on average. These counts move charge from anions to cations, so they compare only between sites with like neighbours, and to about 0.03 electron. In our tests an imbalance of under 0.2 electron followed the gradient poorly.", "At Ba1, Ba2 and Sr, a coarser mesh of k-points may change the gradient by up to a quarter, or by 0.04 × 10²¹ V/m² where it is small.", "The remaining notes are on the crystal's structure and ground state.", "The magnetic order is undecided, since a rougher run with opposed spins, which are slight within the atomic spheres, ended near or below parallel spins and wasn't followed up. DFT often gives a metal weak moments that the real one lacks, so this one's may not be real."]}, "run_times": {"this_property": ["r²SCAN single point with electric field gradients, 2 runs (7 atoms, spin-polarised): 36 s (784 k-points) and 75 s (1,372 k-points) on 16 vCPUs (AMD EPYC).", "r²SCAN single point (7 atoms, 256 k-points, spin-polarised): 63 s on 4 vCPUs (AMD EPYC).", "Together these used 34 vCPU-minutes."]}}